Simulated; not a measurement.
{"formula": "Ge3As2P", "space_group": "C2/m", "property": "effective masses", "method": {"name": "r²SCAN+rVV10 without spin–orbit coupling or phonons, as the bare bands' conductivity masses, averaged over each edge's carriers at 300 K", "program": "The DFT code and BoltzTraP2 26.3.1", "known_error": "In our tests against HSE06 with spin–orbit coupling, r²SCAN's mean masses were 8% off for the electrons of 12 semiconductors and 13% off for the holes of nine, which were mostly too light."}, "notes": ["A carrier's mass is the harmonic mean over directions.", "The distance to the next band is the least at one k-point, among the states within 0.1 eV of the edge.", "Coordinates of k are in the reciprocal axes of the conventional cell."], "caution": "The crystal's structure or ground state is in some doubt; see the notes after the results.", "structure": {"cell": {"a": 15.843, "b": 3.729, "c": 9.525, "beta": 103.19}, "sites": [["Ge", "4i", 0.0681, 0, 0.0917], ["Ge", "4i", 0.2554, 0, 0.709], ["Ge", "4i", 0.3701, 0, 0.5745], ["As", "4i", 0.0331, 0, 0.3331], ["As", "4i", 0.3419, 0, 0.9566], ["P", "4i", 0.339, 0, 0.3226]], "relaxed_in": "r²SCAN+rVV10", "starting_structure": "a calculated one, made by putting other elements into a structure from the Materials Project or the Crystallography Open Database and relaxing it with the learned potential PET-OMat"}, "values": {"electron_mass_mₑ": 0.4, "electron_masses_by_direction_mₑ": {"at 14° from the normal to the ab plane": 0.3, "along b": 0.37, "at 14° from a": 0.68}, "electron_mass_within_layers_mₑ": 0.34, "electron_density_of_states_mass_mₑ": 0.81, "effective_density_of_conduction_states_at_300_K_per_cm3": 1.8e+19, "conduction_bottom_at": "near k = (1, 0.47, −0.5)", "distance_to_the_next_conduction_band_eV": 0.11, "hole_mass_mₑ": 0.36, "hole_masses_by_direction_mₑ": {"at 4° from a": 0.15, "along b": 0.72, "at 4° from the normal to the ab plane": 2.7}, "hole_mass_within_layers_mₑ": 0.63, "hole_density_of_states_mass_mₑ": 0.87, "effective_density_of_valence_states_at_300_K_per_cm3": 2.1e+19, "valence_top_at": "zone-boundary point k = (1, 0, −0.5)", "distance_to_the_next_valence_band_eV": 0.48}, "ground_state": {"method": "r²SCAN+rVV10", "program": "dft", "energy_above_hull_meV_per_atom": 1, "magnetic_order": "none"}, "notes_on_the_results": {"notes": ["The remaining notes are on the crystal's structure and ground state.", "At its size, the gap in r²SCAN+rVV10 is typically 20 to 40% too narrow, by our tests, and can be under half the real one."]}, "run_times": {"this_property": ["r²SCAN+rVV10 single point with band energies, 5 runs (12 atoms, 96 k-points): from 10 s (bands at 69 k-points) to 26 s (bands at 320 k-points) on 16 vCPUs (AMD EPYC), summing to 96 s.", "r²SCAN+rVV10 single point with band energies (12 atoms, 96 k-points, bands at 1 k-point): 17 s on 4 vCPUs (AMD EPYC).", "BoltzTraP2, band interpolation and Boltzmann transport (12 atoms, 5 bands, 563 irreducible k-points): 6 s on 4 vCPUs (AMD EPYC).", "Together these used 27 vCPU-minutes."]}}